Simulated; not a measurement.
{"step": "Ta(NH)F* → TaF* + NH*", "face": "ε-TaN(10-11)", "about": "Part of a network of reactions for the thermal atomic layer deposition of TaN on itself. The slab was cut from the crystal at rev-vdW-DF2's lattice (a = 5.210, c = 2.913 Å), and is 9.2 Å thick, with its lowest 58% of atoms held and N outermost. In rev-vdW-DF2 it had the lowest surface energy of 12 endings with the film's own formula, of 4 low-index faces that aren't polar, each in its smallest cell. In rev-vdW-DF2's tests of this slab with Cl, CO and an adatom, a finer k-mesh than the energies' moved an energy of adsorption by up to 0.02 eV (0.7%), a wider cell (where the site was the same) by 0.006 eV (0.3%), and more held layers by 0.03 eV (1.1%), where the percentages are of those energies' mean size. Vibrations are taken on a rigid slab, so by the reduced mass the stretch of a bond to one of its N, other than H's, can be a quarter or more too low. The film is taken to be this form of the crystal, though it may grow in another, or be amorphous.", "method": "Plane-wave PAW DFT in our DFT code. rev-vdW-DF2 made the structures and vibrations, from starts that learned potentials proposed, and r²SCAN+rVV10, optB88-vdW and RPBE are single points on those structures. optB88-vdW is close kin to rev-vdW-DF2, so their agreement shows little, and RPBE has no dispersion, so it binds large fragments too weakly. A star marks what is adsorbed. Each fragment is alone in its cell on a clean face, where a film that grows is crowded and rough. Energies are electronic, with no zero-point energy unless they say so. The slab is Ta48N48, with its lowest 56 atoms held, in a cell of 1.12 nm² by 25 Å, with a dipole correction. Its k-mesh is 2×2 shifted for structures and 3×3 shifted for energies, which are extrapolated from a Gaussian smearing of 0.2 eV. Each energy had a search for lower electronic states. rev-vdW-DF2's also tested for a magnet, and the other methods have spin only where it found one. Wavenumbers are with the slab held still, so by the reduced mass the stretch of a bond to one of its atoms is too low, by up to about half where that atom is much the lighter. Reactants and products are each at their lowest found, and apart, from runs that aren't among those timed here. Atoms count as bonded within 1.22 times the sum of their covalent radii plus 0.1 Å, and hollows of different stacking aren't told apart.", "search": "The learned potential PET-MAD began 18 scans and 40 guesses with the bonds half made, and refined the lowest, which it also tried at 24 other places. Another learned potential climbed from 32 copies of the lowest tops. DFT tried 2 of the lowest paths, and a lower one may exist. Moves between sites and conformers are taken to be faster than the step. One calculator jumped between all these structures, which is the likely cause of any warning on its trajectory's energy.", "known_errors": ["Against 15 barriers of small molecules on Ru, Rh, Ir and NiAl, derived from measurements (three are those of functionals that match molecular beams, one of them RPBE), the mean absolute error was 0.41 eV (46% of the mean size) in rev-vdW-DF2, 0.50 (55%) in r²SCAN+rVV10, 0.35 (39%) in optB88-vdW and 0.16 (18%) in RPBE. On average rev-vdW-DF2 put the 7 from the gas 0.56 eV (77%) too low, the 5 splittings on the surface 0.29 eV (31%) too low and the 3 recombinations 0.28 eV (22%) too high. In rev-vdW-DF2, 29 differences between them of over 0.2 eV (0.87 on average) were 58% off, and 86% had the right sign. So rev-vdW-DF2 missed our pass mark (0.2 eV and 25%, with differences under 50% off and 85% right in sign). RPBE met it. Trends between faces are barely tested. No measured case had a halogen, a precursor or a large ligand, or was on Mo or a silicide.", "In all 26 whole reactions that were checked against tabulated enthalpies (of metal halides, carbonyls and RuO₄), all four methods put the way from the gaseous precursor to the film too far uphill, by a mean 1.6 to 1.9 eV a molecule (47% to 57% of the mean size). Their spread doesn't show this error, and how it's shared among the steps is unknown.", "A random 162 steps were searched again on PET-MAD alone, about three times as hard and from another seed. In rev-vdW-DF2 its top was over 0.1 eV lower (about 14% of a typical barrier) in 24, and that much higher in 11. Only 10 of the lower ones were converged saddles that lead to the products, and those were at most 0.5 eV lower.", "As a test of the program alone, VASP made r²SCAN+rVV10 single points on the same structures for 1099 steps of smaller fragments without spin. Its barriers differed from our DFT code's by a mean 0.004 eV (0.6% of their mean size), and by at most 0.03."], "outcome": "The top is a saddle that was converged on DFT's forces, with a negative curvature along its mode. DFT relaxations from its two sides gave the structures before and after it. Those could stop at 0.05 eV/Å, so either may be a shelf and no true minimum. The Ta–N distance is already 3.02 Å in the minimum before this saddle, which is past what counts as a bond. DFT also followed that first stretch, and its top lies 0.00 eV lower in rev-vdW-DF2.", "top_above_the_reactants_eV": {"rev-vdW-DF2": 0.72, "r²SCAN+rVV10": 0.8, "optB88-vdW": 0.73, "RPBE": 0.86, "range": "0.14 eV, 18% of their mean size (0.08 eV without RPBE)"}, "reaction_energy_eV": {"rev-vdW-DF2": 0.22, "r²SCAN+rVV10": 0.28, "optB88-vdW": 0.24, "RPBE": 0.3, "range": "0.08 eV, 31% of their mean size (0.06 eV without RPBE)", "signs": "agree"}, "rates": {"about": "By transition-state theory, at kT/h over the highest in free energy of the top and the two sides, with no tunnelling, diffusion or count of equivalent paths. Where two fragments meet, a constant is per site, and is to be multiplied by both coverages. The adsorbate's atoms vibrate harmonically on a rigid slab, with imaginary modes and those under 50 cm⁻¹ raised to that, which understates the entropy of what is loosely bound.", "°C": [200, 300, 400], "forward": {"rev-vdW-DF2_zero_point_change_to_the_top_eV": -0.02, "rev-vdW-DF2_prefactor_over_the_top_at_300_°C_per_s": "2.4e+12", "log10_rate_constant_per_s": {"rev-vdW-DF2": [4.9, 6.2, 7.2], "r²SCAN+rVV10": [4.1, 5.6, 6.6], "optB88-vdW": [4.8, 6.1, 7.1], "RPBE": [3.4, 5.0, 6.1], "range": [1.5, 1.2, 1.1], "range_without_RPBE": [0.8, 0.6, 0.6]}}, "backward": {"rev-vdW-DF2_zero_point_change_to_the_top_eV": -0.01, "rev-vdW-DF2_prefactor_over_the_top_at_300_°C_per_s": "1.4e+12", "log10_rate_constant_per_s": {"rev-vdW-DF2": [6.9, 7.9, 8.5], "r²SCAN+rVV10": [6.7, 7.7, 8.4], "optB88-vdW": [7.0, 7.9, 8.5], "RPBE": [6.3, 7.3, 8.0], "range": [0.7, 0.6, 0.5], "range_without_RPBE": [0.3, 0.2, 0.1]}}}, "in_rev-vdW-DF2": {"apart": {"Ta(NH)F*": "Ta to 1 N and 4 Ta; N to 2 Ta", "TaF*": "Ta to 2 N and 4 Ta", "NH*": "N to 3 Ta"}, "along_the_path": {"before": {"eV_against_the_top_on_the_structures_mesh": -0.01, "parting_Ta1–N3_Å": 3.02, "bonded": "Ta to 2 N and 4 Ta; N to 2 Ta"}, "top": {"eV_against_the_top_on_the_structures_mesh": 0.0, "parting_Ta1–N3_Å": 3.18, "bonded": "Ta to 2 N and 4 Ta; N to 2 Ta"}, "after": {"eV_against_the_top_on_the_structures_mesh": -0.06, "parting_Ta1–N3_Å": 3.75, "bonded": "Ta to 2 N and 4 Ta; N to 3 Ta"}}, "at_the_top": {"bonds_to_the_slab_Å": {"Ta1–N(s)": [1.99, 2.05], "Ta1–Ta(s)": [2.84, 2.94, 2.96, 3.6], "N3–Ta(s)": [2.03, 2.18]}, "own_bonds_Å": {"Ta1–F2": 1.9, "N3–H4": 1.03}, "bader_charge_e": -0.28, "bader_charges_e": {"Ta1": 1.46, "F2": -0.69, "N3": -1.4, "H4": 0.35}, "work_function_eV": {"clean": 4.28, "with_it": 4.55}, "d_band_centre_of_the_bonded_atoms_when_clean_eV": 0.92, "largest_move_of_a_slab_atom_Å": 0.17, "wavenumbers_cm-1": "54 84 130 139 169 174 396 560 625 637 768 3338", "structure_Å": "Ta1 0.00 0.00 1.01; F2 0.17 0.21 2.89; N3 -2.87 1.27 0.50; H4 -2.64 1.13 1.49; Ta(s) -1.87 0.38 -1.22; Ta(s) 0.22 -2.29 -0.86; Ta(s) 0.14 3.06 -0.88; N(s) 0.19 1.01 -0.76; Ta(s) 2.39 0.32 -0.50; N(s) -1.32 -1.23 0.17; Ta(s) -3.09 3.02 -0.51"}}, "doubts": ["Some of these results are doubtful; see the notes after them."], "notes_on_the_results": {"doubts": ["On a rigid slab the saddle has no imaginary mode, so its lowest one is left out of the rates."]}, "run_times": ["a search for a fragment's poses with the learned potential PET-MAD (100 atoms): 440 s on 16 vCPUs (Intel Xeon).", "a search for a step's saddles with the learned potential PET-MAD (100 atoms): 570 s on 16 vCPUs (Intel Xeon).", "rev-vdW-DF2 search for a saddle and its ends in our DFT code, with the learned potential PET-MAD choosing the steps, 3 runs (100 atoms): 529 to 3,611 s each on 16 vCPUs (AMD EPYC, Intel Xeon).", "rev-vdW-DF2 relaxation of a slab in our DFT code (96 atoms): 72 s on 16 vCPUs (AMD EPYC).", "rev-vdW-DF2 single point on a slab in our DFT code, with a search for lower electronic states, 3 runs (96 to 100 atoms): 51 to 1,137 s each on 16 vCPUs (Intel Xeon).", "r²SCAN+rVV10 single point on a slab in our DFT code, with a search for lower electronic states, 2 runs (96 to 100 atoms): 267 to 514 s each on 16 vCPUs (AMD EPYC, Intel Xeon).", "optB88-vdW single point on a slab in our DFT code, with a search for lower electronic states, 2 runs (96 to 100 atoms): 78 to 87 s each on 16 vCPUs (AMD EPYC).", "RPBE single point on a slab in our DFT code, with a search for lower electronic states, 2 runs (96 to 100 atoms): 108 to 153 s each on 16 vCPUs (Intel Xeon).", "searches for saddles and their ends with a learned potential, and not DFT (100 atoms): 23 s on one shared H100.", "rev-vdW-DF2 force constants of an adsorbate by finite differences in our DFT code (100 atoms): 1,796 s on 16 vCPUs (Intel Xeon)."]}